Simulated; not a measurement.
{"formula": "Ca4Mg3Cu2", "space_group": "C2/m", "property": "electric field gradients and quadrupole couplings", "method": {"name": "r²SCAN", "program": "dft", "known_error": "In our tests on 74 crystals, 83 quadrupole couplings of various elements lay typically 10% from the measured ones, and within 25% four times in five, though small ones can be far off."}, "notes": ["The gradients are for atoms at rest. Vzz is the tensor's principal value of largest size. A coupling is the size of eQVzz/h, for the isotope's tabulated quadrupole moment Q (Stone, IAEA, INDC(NDS)-0833, 2021). A site's number counts its element's sites in the structure's order."], "caution": "Some of these results are doubtful; see the notes after them.", "structure": {"cell": {"a": 15.215, "b": 4.066, "c": 8.484, "beta": 105.48}, "sites": [["Ca", "4i", 0.3018, 0, 0.8132], ["Ca", "4i", 0.4256, 0, 0.2675], ["Mg", "2a", 0, 0, 0], ["Mg", "4i", 0.1027, 0, 0.4301], ["Cu", "4i", 0.2824, 0, 0.4566]], "relaxed_in": "r²SCAN", "starting_structure": "a calculated one from the Alexandria database"}, "values": {"sites": {"Ca1": {"Vzz_1e21_V_per_m2": 1.05, "asymmetry": 0.73, "isotope": "43Ca", "quadrupole_coupling_size_MHz": 1.04, "highest_NQR_line_MHz": 0.21}, "Ca2": {"Vzz_1e21_V_per_m2": -1.32, "asymmetry": 0.99, "isotope": "43Ca", "quadrupole_coupling_size_MHz": 1.3, "highest_NQR_line_MHz": 0.25}, "Mg1": {"Vzz_1e21_V_per_m2": -0.28, "asymmetry": 0.38, "isotope": "25Mg", "quadrupole_coupling_size_MHz": 1.34, "highest_NQR_line_MHz": 0.391}, "Mg2": {"Vzz_1e21_V_per_m2": -1.05, "asymmetry": 0.95, "isotope": "25Mg", "quadrupole_coupling_size_MHz": 5.06, "highest_NQR_line_MHz": 1.35}, "Cu": {"Vzz_1e21_V_per_m2": 3.16, "asymmetry": 0.48, "Vzz_axis": "at 72° to its shortest bond (to Cu)", "isotope": "63Cu", "quadrupole_coupling_size_MHz": 16.8, "highest_NQR_line_MHz": 8.71}}}, "ground_state": {"method": "r²SCAN", "program": "dft", "energy_above_hull_meV_per_atom": 42, "magnetic_order": "none"}, "notes_on_the_results": {"notes": ["By Löwdin's projections, Cu's d orbitals hold 9.81 electrons, and dxy + dx²−y² − (dxz + dyz)/2 − dz² is 0.00, with z along the axis of Vzz. These counts move charge from anions to cations, so they compare only between sites with like neighbours, and to about 0.03 electron. A positive imbalance makes Vzz more positive, but uneven p orbitals, which aren't counted, often outweigh it.", "At Ca1, Ca2, Mg1 and Mg2, a coarser mesh of k-points may change the gradient by up to a quarter, or by 0.04 × 10²¹ V/m² where it is small.", "Where the asymmetry is near 1, Vzz's sign and axis say little."]}, "run_times": {"this_property": ["r²SCAN single point with electric field gradients, 2 runs (9 atoms): 19 s (960 k-points) and 33 s (1,600 k-points) on 16 vCPUs (AMD EPYC).", "r²SCAN single point (9 atoms, 400 k-points): 15 s on 16 vCPUs (AMD EPYC).", "Together these used 18 vCPU-minutes."]}}